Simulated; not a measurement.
{"material": "amorphous Ge₃₂Se₃₅Te₃₃", "nominal_atomic_percent": {"Ge": 32.0, "Se": 35.0, "Te": 33.0}, "how_its_cells_were_made": "A learned potential (a NEP) cooled 6 melts of about 100 atoms (starting temperature 1200 K) at 0.7 K/ps, under 0.3 GPa, and another, PET-MAD, annealed them. VASP, in r²SCAN+rVV10 without spin, then relaxed each glass's atoms and volume at 0 K. The melts were cooled under a load, which was chosen to bring six trial glasses near their measured densities. So fast a quench leaves more disorder than a real glass has, and the composition may really crystallise or unmix.", "cell": "Number 1 of 6. One cell's values scatter about the glass's.", "atoms_in_the_cell": {"Ge": 32, "Se": 35, "Te": 33}, "structure": {"method": "A learned potential's quench, last relaxed in r²SCAN+rVV10 by our DFT code.", "cubic_cell_side_angstrom": 14.869, "positions_angstrom": {"Ge": [[6.26, 2.89, 0.74], [1.12, 10.16, 7.68], [11.44, 1.32, 4.69], [6.84, 10.88, 3.39], [5.63, 2.69, 12.01], [5.41, 14.25, 4.35], [1.4, 0.72, 14.39], [12.51, 11.79, 3.41], [2.21, 1.36, 11.39], [1.06, 13.92, 2.98], [10.75, 10.56, 14.37], [1.32, 3.14, 7.98], [11.11, 13.69, 6.59], [13.46, 3.41, 9.89], [11.28, 9.78, 7.01], [9.63, 2.38, 1.34], [14.51, 9.03, 4.33], [3.55, 12.25, 6.36], [1.63, 6.61, 3.97], [4.81, 12.23, 0.29], [4.68, 5.79, 14.75], [10.39, 9.84, 10.83], [8.81, 4.38, 7.67], [7.13, 9.95, 14.57], [1.41, 7.96, 10.65], [4.21, 9.04, 12.8], [9.11, 7.34, 9.38], [10.56, 0.51, 9.67], [4.02, 4.19, 6.35], [7.96, 2.22, 11.4], [13.51, 10.16, 12.19], [13.6, 12.99, 0.23]], "Se": [[11.77, 2.15, 8.53], [3.69, 11.29, 13.13], [3.35, 9.95, 6.92], [14.16, 4.17, 7.51], [7.45, 1.8, 2.44], [6.54, 8.59, 12.71], [0.43, 8.05, 8.48], [0.6, 1.42, 9.6], [0.93, 9.72, 12.15], [11.04, 0.67, 2.48], [7.18, 12.24, 14.27], [14.51, 10.86, 5.89], [12.49, 9.01, 13.97], [11.31, 12.4, 1.05], [1.07, 11.88, 9.3], [5.57, 1.26, 13.96], [1.18, 5.08, 2.19], [9.23, 8.98, 0.41], [11.19, 13.18, 8.93], [7.33, 5.86, 9.19], [10.55, 7.7, 5.89], [12.62, 9.81, 10.03], [7.28, 13.13, 3.09], [1.66, 8.84, 3.07], [14.54, 6.88, 5.33], [4.16, 3.9, 1.25], [0.42, 11.93, 1.46], [3.76, 8.3, 10.55], [5.72, 13.09, 6.56], [1.76, 2.81, 13.23], [12.56, 9.35, 3.05], [9.79, 7.68, 11.65], [9.58, 0.57, 6.02], [2.02, 14.19, 12.54], [9.83, 11.54, 12.37]], "Te": [[12.91, 6.09, 11.45], [13.33, 14.7, 5.69], [8.88, 9.91, 8.66], [6.44, 3.14, 6.18], [7.96, 4.57, 14.48], [4.76, 5.11, 12.19], [4.06, 6.33, 4.83], [1.87, 13.72, 7.7], [2.86, 7.62, 14.59], [3.07, 4.91, 8.69], [4.46, 1.34, 10.15], [3.3, 12.43, 3.76], [8.47, 0.63, 13.41], [7.88, 5.3, 5.27], [10.39, 4.73, 2.92], [12.23, 4.75, 0.74], [2.42, 2.18, 5.81], [11.15, 6.38, 8.01], [2.94, 0.41, 1.54], [14.2, 6.54, 1.18], [11.08, 0.42, 12.32], [6.69, 9.5, 5.58], [5.25, 9.75, 1.6], [8.0, 0.67, 9.34], [13.81, 0.71, 0.5], [8.58, 8.95, 3.55], [10.26, 11.62, 5.21], [9.66, 4.2, 11.14], [11.88, 3.17, 12.48], [13.62, 12.7, 12.54], [6.86, 6.55, 1.16], [12.07, 3.83, 4.93], [0.77, 5.59, 11.51]]}}, "density": {"method": "The volume that VASP's r²SCAN+rVV10 gave after the learned potential's quench.", "known_error": "It was about 4% under the measured density in 32 chalcogenide glasses and films.", "g_per_cm3": 4.7}, "thermal_conductivity": {"method": "Calculated by the harmonic theory of Allen and Feldman, in r²SCAN+rVV10 without spin, by our plane-wave PAW DFT code. That relaxed the cell's atoms again at its volume, to 0.003 eV/Å, and found its force constants by perturbation theory, at 300 eV and Γ. They were interpolated to 4×4×4 wavevectors, with the long-ranged forces of the Born charges. A mode's diffusivity sums its couplings to the others by the heat flux, and we gave that sum's delta function a Gaussian's standard deviation of 0.34 meV, which is four spacings of the lower half of the modes. The modes have Bose–Einstein statistics, and the structure is frozen at every temperature. Anharmonicity, the long free paths of sound waves, any electrons' heat and a film's interfaces are left out.", "known_error": "It usually reads low, and it failed its check on changes. For about 35 chalcogenide glasses and films at room temperature, it gave a median of about 0.75 of the measured value, and 0.6 to 1.15 for eight in ten. Most bulk selenides read about 0.7, as did Ge₂Sb₂Te₅, the best-measured film, while one laboratory's films and two Te-rich glasses mostly read high. It followed the changes among bulk Ge–Ga–Se glasses, but among like tellurides it did worse than assuming none. Other temperatures are unchecked, and many such glasses soften or crystallise below 600 K.", "at_300_k_w_per_m_k": 0.125, "along_x_y_and_z_at_300_k_w_per_m_k": [0.137, 0.108, 0.129], "by_temperature_w_per_m_k": {"100 K": 0.115, "150 K": 0.121, "200 K": 0.123, "250 K": 0.124, "300 K": 0.125, "400 K": 0.125, "500 K": 0.126, "600 K": 0.126}}, "dielectric_response": {"method": "Perturbation theory in r²SCAN+rVV10 by our DFT code, on one shifted k-point, with the ions' part from the harmonic modes at Γ. One soft mode can dominate that part in a cell.", "known_error": "These weren't checked against measurements, and defect levels in a quenched cell's gap can inflate them. In 99 chalcogenide cells the electronic constant was a median 6% above that of a method in VASP, and the static one 9%. In this cell, the program warned that the k-points may be too few for this response.", "electronic_dielectric_constant": 9.07, "static_dielectric_constant": 13.9, "mean_born_charges_e": {"Ge": 2.26, "Se": -1.51, "Te": -0.59}}, "run_times": ["r²SCAN+rVV10 relaxation, perturbation theory with a field and Allen–Feldman sums in our DFT code (100 atoms): 3,058 s on 16 vCPUs (AMD EPYC)."]}